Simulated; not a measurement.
{"formula": "MgPt2Au", "space_group": "I4/mmm", "property": "Mössbauer parameters", "of": {"nucleus": "197Au"}, "method": {"name": "r²SCAN", "program": "dft", "known_error": "Those of linear gold(I) were 11 to 38% too small, and those of square-planar gold(III) up to 1.9 mm/s off, most of all where the measured one is near zero."}, "notes": ["Spin–orbit coupling is left out, which can move the gradients at and beside Pt and Au. In our tests it moved some heavy elements' by next to nothing, and Bi's in Bi₂Se₃ by over half."], "structure": {"cell": {"a": 3.993, "c": 8.006}, "sites": [["Mg", "2a", 0, 0, 0], ["Pt", "4d", 0, 0.5, 0.25], ["Au", "2b", 0, 0, 0.5]], "relaxed_in": "r²SCAN", "starting_structure": "a calculated one from the Alexandria database"}, "values": {"sites": {"Au": {"isomer_shift_mm_per_s": null, "quadrupole_splitting_mm_per_s": -1.52, "Vzz_1e21_V_per_m2": -14.3, "asymmetry": 0, "Vzz_axis": "along c"}}}, "ground_state": {"method": "r²SCAN", "program": "dft", "energy_above_hull_meV_per_atom": 77, "magnetic_order": "none"}, "notes_on_the_results": {"notes": ["The parameters are for atoms at rest. Velocities are for the γ ray of 77.3 keV. The splitting has the sign of eQVzz, for the ground level's tabulated quadrupole moment Q of +547 mb (Stone, IAEA, INDC(NDS)-0833, 2021).", "At Au the isomer shift comes out as +1.34 mm/s.", "By Löwdin's projections in the DFT code, Au's d orbitals hold 9.75 electrons, and dxy + dx²−y² − (dxz + dyz)/2 − dz² is +0.04, with z along the axis of Vzz. These counts move charge from anions to cations, so they compare only between sites with like neighbours, and to about 0.03 electron. A positive imbalance makes Vzz more positive, but uneven p orbitals, which aren't counted, often outweigh it.", "The isomer shift is against a source in Pt, from the density at the nucleus by a straight line that is fitted to the measured shifts of 12 sites. It misses those by nearly a fifth of their range, so the shift isn't given as a value."]}, "run_times": {"this_property": ["r²SCAN single point with electric field gradients (4 atoms, 16,000 k-points): 71 s on 4 vCPUs (Intel Xeon).", "r²SCAN single point with electric field gradients on a coarser k-mesh as a check (4 atoms, 6,615 k-points): 54 s on 4 vCPUs (Intel Xeon).", "r²SCAN single point (4 atoms, 3,456 k-points): 28 s on 4 vCPUs (Intel Xeon).", "Together these used 10 vCPU-minutes."]}}